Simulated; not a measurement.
{"formula": "SrPdSn", "space_group": "P-62m", "property": "plasma frequency and Fermi velocity", "method": {"name": "r²SCAN", "program": "The DFT code and BoltzTraP2 26.3.1", "known_error": "In our tests on 28 metals, its plasma frequencies missed the measured ones by 13% in the median and were mostly too high, most of all in the magnets Fe and FeSn, at 1.7 and 2.6 times the measured."}, "notes": ["BoltzTraP2 interpolated the bands from 3534 irreducible k-points. The sums over the Fermi surface are at 300 K, without spin–orbit coupling. The plasma frequency is Drude's, unscreened. All electrons are taken to have one mean free path λ, which isn't calculated. Correlations that make electrons heavier are left out."], "structure": {"cell": {"a": 7.631, "c": 4.374}, "sites": [["Sr", "3f", 0.4143, 0, 0], ["Pd", "1a", 0, 0, 0], ["Pd", "2d", "1/3", "2/3", 0.5], ["Sn", "3g", 0.7568, 0, 0.5]], "relaxed_in": "r²SCAN", "starting_structure": "a calculated one from the Alexandria database"}, "values": {"plasma_frequency_eV": 3.83, "rms_fermi_velocity_1e5_m_per_s": 5.97, "resistivity_times_mean_free_path_1e-16_ohm_m2": 21.4, "lowest_plasma_frequency_eV": 3.42, "highest_plasma_frequency_eV": 4.02, "resistivity_times_mean_free_path_along_best_axis_1e-16_ohm_m2": 20.6, "resistivity_times_mean_free_path_along_worst_axis_1e-16_ohm_m2": 23.1}, "ground_state": {"method": "r²SCAN", "program": "dft", "energy_above_hull_meV_per_atom": 57, "magnetic_order": "none"}, "notes_on_the_results": {"notes": ["The plasma frequency is 4.02 eV in the ab plane and 3.42 along c, with a root mean square of 3.83. On their own k-mesh, these sums have 0.39 states per eV and atom at the Fermi level.", "The resistivity times λ is 20.6 × 10⁻¹⁶ Ω m² in the ab plane and 23.1 along c, with a harmonic mean of 21.4.", "The remaining notes are on the crystal's structure and ground state.", "The crystal lies 57 meV per atom above another structure of this formula, one from Alexandria in space group P2_1/c."]}, "run_times": {"this_property": ["r²SCAN single point with band energies, 2 runs (9 atoms, 225 k-points): 32 s (bands at 42 k-points) and 50 s (bands at 96 k-points) on 4 vCPUs (Intel Xeon).", "r²SCAN single point with band energies, 11 runs (9 atoms, 225 k-points): from 7 s (bands at 209 k-points) to 65 s (bands at 1,178 k-points) on 16 vCPUs, summing to 5.2 min.", "BoltzTraP2, band interpolation and Boltzmann transport, 5 runs (9 atoms): from 4 s (4 bands, 42 irreducible k-points) to 15 s (5 bands, 1,342 irreducible k-points) on 4 vCPUs (AMD EPYC), summing to 33 s.", "BoltzTraP2, band interpolation and Boltzmann transport (9 atoms, 5 bands, 3,534 irreducible k-points): 64 s on 32 vCPUs (AMD EPYC).", "Together these used 2.1 vCPU-hours."]}}